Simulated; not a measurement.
{"material": "amorphous SiO₂/largely crystalline HfO₂ with an oxide layer of 75% W and 25% Ce", "family": "dipole layers between amorphous silica and largely crystalline hafnia", "design": {"dopant": "W", "codopant": "Ce", "share": 25}, "added_cations_1e14_per_cm2": {"Ce": 1.81, "W": 5.44}, "method": "Learned potentials made this structure. NEP89 quenched the two films, and PET-MAD relaxed them, and then, with every mass set to 25 u, melted the middle of the stack at 5000 K, held it at 3200 K for 4.5 ps, cooled it to 1400 K in 9 ps and then to 100 K, and relaxed it. r²SCAN at 500 eV (PAW, Γ point, dipole correction) then relaxed it for up to 12 steps, towards 0.12 eV/Å. Atoms tagged 0 stayed where the potentials put them, and those tagged 2 moved as one body. The undoped stacks' and crystalline oxides' values were calculated beforehand in the DFT code, with the same PAW files. A threshold shift is the vacuum step of a blank, which is the same stack with a layer of HfO₂, less this stack's.", "check_against_measurements": "This method missed its check: for six elements, differences between mean shifts were 0.32 V off, where 0.25 was allowed and predicting no change gives 0.44. That supports a large change's direction, and not its size. The other quantities are unchecked. No measured shift was compared for Ce. No measured shift was compared for W.", "limits": "There is no silicon channel, gate metal or fixed charge, and the layer was put at the interface by hand. The potentials have no explicit long-range electrostatics. PET-MAD's energies favour large dipoles more than r²SCAN's do, so it probably exaggerates differences between layers. The slab's free faces can set its gap. The melt's height is fixed by an assumed volume for each oxide, which the added thickness mostly repeats.", "note": "This is one small glass. Its step scatters from glass to glass by 0.6 to 1.2 V, depending on the layer, so only the mean of many is a prediction. A state's shares are as the DFT code divides it among the atoms, and another division would give other shares.", "zero_of_the_shifts": "The blank only adds HfO₂ to HfO₂, which should shift nothing, yet its vacuum step lies 0.26 ± 0.05 V from that of the stack with no layer, for an unknown cause. So the zero of these shifts is unsure by about that much, and those from the blank were mostly more negative than the measured ones.", "threshold_shift_of_all_cells_V": {"mean": -0.38, "standard_error": 0.066, "cells": 123, "mean_from_the_stack_with_no_layer": -0.108}, "r2SCAN": {"vacuum_step_hafnia_less_silica_eV": -1.467, "slab_gap_eV": 1.776, "highest_filled_state_shares": {"Si": 0.0, "O": 0.94, "Hf": 0.06, "W": 0.0, "Ce": 0.0}, "lowest_empty_state_shares": {"Si": 0.0, "O": 0.05, "Hf": 0.0, "W": 0.02, "Ce": 0.94}, "threshold_shift_V": 0.063, "largest_force_left_eV_per_angstrom": 0.091, "dopants": {"Ce": {"effective_coordination_number": 4.54, "oxygen_bond_angstrom": 2.195, "share_of_its_oxygens_on_Si": 0.1, "share_of_its_oxygens_on_Hf": 0.4}, "W": {"effective_coordination_number": 4.5, "oxygen_bond_angstrom": 1.832, "share_of_its_oxygens_on_Si": 0.0, "share_of_its_oxygens_on_Hf": 0.74}}, "Si_O_Si_bridges": 46, "oxygens_on_one_Si": 4, "O_O_bonds": 0}, "structure_from_the_learned_potentials": {"cell_angstrom": [10.5, 10.5, 30.0], "elements": "Si O Si O O Si Si O Si O O O O Si O Si O O O O Si O Si O O Si Si Si O O O O Si O O Si O O O Si O O O Si O Si O O O O O O O Si Si O O O O O O O Si Si Si O Si O O Si O O O Hf O O O Hf Hf O Hf O O O O O O O O O O Hf O O O Hf O O O Hf O O O O O Hf O O O Hf O Hf O Hf Hf O Hf O O O O O Hf Hf O Hf Hf O O O Hf O Hf Hf O O Hf O O O Hf O Hf Hf O W O W O W O O O O W O W Ce O O O O O O O O O Ce O O O W O O", "tags": "000011000110111111111010000111101010110101001101010011001110000000001100122111212212122122211111112122112221221221221211122211112212211221222111111111111111111111111111111111", "positions_angstrom": [[4.75, 7.036, 8.448], [2.42, 5.132, 5.702], [0.911, 1.338, 5.967], [9.968, 1.146, 5.198], [8.315, 0.583, 11.767], [7.288, 5.616, 9.157], [4.015, 5.354, 6.08], [6.361, 6.863, 8.658], [9.177, 10.267, 5.631], [10.313, 8.27, 9.695], [3.668, 4.233, 17.463], [8.077, 5.046, 7.801], [2.049, 3.631, 12.327], [4.249, 0.582, 10.783], [6.278, 4.464, 9.743], [0.3, 8.529, 11.234], [3.03, 4.27, 10.003], [8.268, 0.694, 14.681], [4.552, 0.733, 9.199], [2.224, 8.768, 9.058], [1.66, 4.658, 9.223], [4.184, 5.686, 7.689], [3.027, 8.375, 10.411], [8.884, 2.545, 7.913], [4.571, 6.675, 5.292], [6.017, 2.934, 6.055], [1.333, 4.062, 6.296], [7.03, 1.397, 11.158], [9.82, 7.743, 12.201], [6.296, 5.455, 12.201], [3.74, 9.61, 11.123], [9.097, 10.41, 7.271], [0.501, 3.776, 11.827], [2.568, 8.235, 5.311], [3.109, 1.684, 11.068], [8.727, 3.839, 6.94], [0.23, 10.093, 11.74], [7.059, 1.231, 9.54], [7.56, 3.459, 5.85], [7.515, 6.518, 12.044], [10.188, 4.301, 6.302], [7.191, 2.932, 11.613], [1.618, 2.688, 5.461], [0.97, 7.788, 8.664], [1.365, 6.231, 8.9], [9.876, 0.899, 11.298], [4.386, 8.223, 7.388], [10.324, 2.288, 11.947], [6.209, 0.022, 7.307], [9.86, 0.876, 9.705], [0.701, 8.116, 7.129], [10.209, 9.089, 5.11], [0.476, 4.123, 10.212], [3.222, 3.294, 11.29], [6.171, 10.5, 5.677], [0.667, 1.459, 7.567], [8.114, 6.112, 10.514], [4.702, 3.552, 11.813], [4.103, 7.264, 9.927], [5.818, 1.536, 5.215], [7.659, 10.104, 5.101], [1.819, 3.884, 7.817], [4.148, 8.184, 5.765], [5.887, 1.155, 8.416], [1.2, 8.951, 5.825], [4.926, 4.071, 5.662], [9.696, 1.158, 8.157], [5.078, 9.391, 5.175], [10.414, 4.935, 12.731], [6.116, 4.128, 11.33], [1.77, 10.483, 5.837], [5.759, 2.565, 7.625], [4.043, 7.642, 21.057], [4.28, 2.426, 24.475], [0.279, 9.429, 22.887], [4.119, 4.289, 20.934], [9.59, 8.384, 14.701], [0.02, 9.515, 20.779], [6.946, 7.675, 23.372], [9.517, 7.62, 21.051], [4.282, 5.924, 24.474], [3.136, 0.676, 24.897], [6.422, 9.27, 19.264], [5.578, 7.674, 24.844], [3.315, 2.516, 19.342], [0.282, 5.928, 22.886], [5.53, 9.428, 22.888], [2.904, 1.738, 16.939], [0.327, 4.175, 24.841], [8.056, 2.425, 23.083], [8.058, 5.926, 23.081], [2.681, 4.495, 19.486], [8.236, 2.307, 18.709], [9.231, 0.843, 20.942], [8.278, 4.236, 17.025], [5.296, 5.972, 20.793], [3.862, 6.196, 19.125], [6.48, 6.15, 19.088], [8.386, 4.176, 24.894], [10.38, 5.743, 20.77], [5.527, 2.427, 22.888], [3.138, 7.676, 24.896], [3.662, 9.243, 19.25], [8.993, 5.923, 19.263], [0.276, 2.424, 22.884], [9.531, 2.424, 24.471], [3.135, 4.176, 24.899], [6.61, 8.96, 15.294], [5.577, 4.175, 24.844], [9.534, 9.425, 24.475], [1.291, 0.634, 21.32], [9.531, 5.924, 24.472], [0.33, 0.677, 24.843], [5.111, 5.804, 17.431], [1.694, 4.176, 23.37], [2.808, 9.427, 23.084], [0.135, 2.231, 20.812], [5.53, 5.925, 22.887], [7.281, 0.144, 17.386], [1.587, 7.975, 21.256], [9.401, 3.905, 20.63], [8.388, 0.678, 24.899], [4.282, 9.426, 24.473], [6.944, 0.676, 23.373], [6.574, 5.923, 15.966], [7.989, 7.683, 19.665], [7.81, 4.25, 19.279], [4.036, 6.277, 15.697], [2.805, 2.427, 23.086], [2.809, 5.925, 23.084], [4.812, 2.198, 20.886], [5.578, 0.677, 24.846], [1.694, 0.675, 23.369], [10.366, 6.626, 13.829], [3.549, 9.166, 15.386], [8.056, 9.426, 23.09], [1.696, 7.676, 23.37], [3.969, 0.541, 21.243], [8.387, 7.673, 24.898], [0.329, 7.677, 24.842], [6.944, 4.176, 23.37], [5.91, 3.943, 18.158], [5.056, 9.421, 20.816], [7.69, 0.558, 19.53], [5.618, 0.779, 11.653], [8.097, 5.117, 15.438], [7.96, 7.85, 17.481], [4.624, 2.569, 17.711], [5.143, 7.935, 17.374], [2.885, 7.648, 15.818], [1.82, 7.919, 11.424], [1.399, 6.13, 19.538], [9.804, 5.73, 15.544], [8.956, 9.462, 19.405], [2.515, 7.902, 19.567], [5.497, 2.031, 16.29], [6.633, 8.911, 17.052], [8.191, 9.195, 13.613], [5.571, 1.598, 19.015], [1.075, 3.771, 18.2], [1.4, 4.064, 21.132], [7.081, 8.064, 12.121], [8.227, 6.255, 13.563], [0.01, 1.95, 16.298], [1.64, 7.229, 14.572], [1.1, 8.965, 19.15], [0.607, 1.22, 18.936], [8.049, 1.926, 16.173], [6.531, 0.708, 21.201], [7.853, 3.609, 14.557], [2.333, 7.592, 17.53], [1.224, 2.129, 17.549], [6.677, 7.626, 21.261], [6.716, 4.275, 21.038]]}, "structure_after_r2SCAN": {"cell_angstrom": [10.5, 10.5, 30.0], "elements": "Si O Si O O Si Si O Si O O O O Si O Si O O O O Si O Si O O Si Si Si O O O O Si O O Si O O O Si O O O Si O Si O O O O O O O Si Si O O O O O O O Si Si Si O Si O O Si O O O Hf O O O Hf Hf O Hf O O O O O O O O O O Hf O O O Hf O O O Hf O O O O O Hf O O O Hf O Hf O Hf Hf O Hf O O O O O Hf Hf O Hf Hf O O O Hf O Hf Hf O O Hf O O O Hf O Hf Hf O W O W O W O O O O W O W Ce O O O O O O O O O Ce O O O W O O", "tags": "000011000110111111111010000111101010110101001101010011001110000000001100122111212212122122211111112122112221221221221211122211112212211221222111111111111111111111111111111111", "positions_angstrom": [[4.75, 7.036, 8.448], [2.42, 5.132, 5.702], [0.911, 1.338, 5.967], [9.968, 1.146, 5.198], [8.294, 0.544, 11.75], [7.257, 5.583, 9.139], [4.015, 5.354, 6.08], [6.361, 6.863, 8.658], [9.177, 10.267, 5.631], [10.308, 8.236, 9.704], [3.454, 3.867, 17.318], [8.077, 5.046, 7.801], [2.022, 3.594, 12.317], [4.231, 0.56, 10.775], [6.226, 4.431, 9.692], [0.278, 8.465, 11.253], [3.009, 4.255, 10.008], [7.913, 0.538, 14.584], [4.552, 0.726, 9.197], [2.217, 8.768, 9.067], [1.646, 4.653, 9.223], [4.184, 5.686, 7.689], [3.013, 8.354, 10.418], [8.884, 2.545, 7.913], [4.571, 6.675, 5.292], [6.017, 2.934, 6.055], [1.333, 4.062, 6.296], [7.018, 1.373, 11.147], [9.794, 7.675, 12.214], [6.172, 5.414, 12.136], [3.731, 9.586, 11.128], [9.097, 10.41, 7.271], [0.473, 3.726, 11.818], [2.568, 8.235, 5.311], [3.061, 1.636, 11.041], [8.727, 3.839, 6.94], [0.192, 10.033, 11.744], [7.062, 1.22, 9.532], [7.56, 3.459, 5.85], [7.432, 6.424, 12.009], [10.188, 4.301, 6.302], [7.175, 2.917, 11.578], [1.618, 2.688, 5.461], [0.97, 7.788, 8.664], [1.365, 6.226, 8.894], [9.859, 0.843, 11.289], [4.386, 8.223, 7.388], [10.315, 2.229, 11.935], [6.209, 0.022, 7.307], [9.859, 0.844, 9.698], [0.701, 8.116, 7.129], [10.209, 9.089, 5.11], [0.462, 4.108, 10.21], [3.182, 3.244, 11.27], [6.171, 10.5, 5.677], [0.667, 1.459, 7.567], [8.083, 6.014, 10.512], [4.678, 3.451, 11.762], [4.092, 7.252, 9.92], [5.818, 1.536, 5.215], [7.659, 10.104, 5.101], [1.819, 3.884, 7.817], [4.148, 8.184, 5.765], [5.887, 1.155, 8.416], [1.2, 8.951, 5.825], [4.926, 4.071, 5.662], [9.696, 1.158, 8.157], [5.078, 9.391, 5.175], [10.35, 4.846, 12.739], [6.065, 4.075, 11.273], [1.77, 10.483, 5.837], [5.759, 2.565, 7.625], [3.77, 7.264, 20.928], [4.003, 2.031, 24.349], [0.003, 9.035, 22.76], [3.844, 3.925, 20.805], [9.431, 8.257, 14.722], [-0.249, 9.138, 20.661], [6.669, 7.281, 23.246], [9.248, 7.242, 20.939], [4.006, 5.53, 24.348], [2.86, 0.282, 24.771], [6.176, 8.899, 19.13], [5.302, 7.28, 24.718], [3.081, 2.159, 19.194], [0.005, 5.533, 22.76], [5.254, 9.034, 22.762], [2.638, 1.388, 16.79], [0.05, 3.781, 24.715], [7.779, 2.031, 22.957], [7.782, 5.532, 22.955], [2.443, 4.146, 19.326], [7.985, 1.95, 18.574], [8.968, 0.478, 20.797], [8.127, 3.961, 16.949], [5.032, 5.595, 20.661], [3.645, 5.821, 18.979], [6.247, 5.748, 18.966], [8.11, 3.782, 24.768], [10.142, 5.377, 20.636], [5.251, 2.033, 22.762], [2.862, 7.282, 24.77], [3.415, 8.891, 19.133], [8.757, 5.559, 19.153], [0.0, 2.03, 22.758], [9.255, 2.03, 24.345], [2.859, 3.782, 24.773], [6.459, 8.603, 15.171], [5.301, 3.78, 24.718], [9.258, 9.03, 24.349], [1.016, 0.244, 21.189], [9.254, 5.53, 24.346], [0.053, 0.282, 24.717], [4.907, 5.421, 17.278], [1.418, 3.782, 23.244], [2.532, 9.032, 22.958], [-0.123, 1.86, 20.688], [5.254, 5.531, 22.761], [7.082, -0.21, 17.261], [1.318, 7.569, 21.131], [9.141, 3.538, 20.506], [8.112, 0.283, 24.773], [4.005, 9.032, 24.347], [6.668, 0.282, 23.247], [6.396, 5.597, 15.844], [7.739, 7.306, 19.545], [7.565, 3.892, 19.165], [3.836, 5.926, 15.573], [2.529, 2.032, 22.96], [2.532, 5.53, 22.958], [4.56, 1.838, 20.751], [5.302, 0.283, 24.72], [1.418, 0.281, 23.243], [10.227, 6.522, 13.855], [3.515, 8.899, 15.347], [7.78, 9.032, 22.964], [1.42, 7.281, 23.244], [3.72, 0.182, 21.118], [8.111, 7.279, 24.772], [0.052, 7.283, 24.716], [6.667, 3.781, 23.244], [5.714, 3.542, 17.944], [4.802, 9.061, 20.689], [7.436, 0.185, 19.397], [5.606, 0.756, 11.641], [7.974, 4.875, 15.372], [7.738, 7.496, 17.366], [4.359, 2.187, 17.569], [4.929, 7.558, 17.242], [2.803, 7.39, 15.748], [1.808, 7.883, 11.424], [1.164, 5.77, 19.398], [9.661, 5.534, 15.519], [8.702, 9.086, 19.29], [2.268, 7.55, 19.448], [5.228, 1.607, 16.155], [6.415, 8.557, 16.923], [8.082, 9.084, 13.553], [5.326, 1.224, 18.873], [0.885, 3.481, 17.937], [1.137, 3.682, 20.974], [7.024, 7.977, 12.04], [8.119, 6.122, 13.515], [-0.29, 1.621, 16.134], [1.538, 7.091, 14.499], [0.86, 8.628, 19.04], [0.34, 0.954, 18.792], [7.738, 1.693, 16.136], [6.27, 0.314, 21.066], [7.758, 3.388, 14.455], [2.136, 7.276, 17.422], [0.948, 1.811, 17.364], [6.407, 7.24, 21.132], [6.431, 3.861, 20.9]]}, "run_times": ["melt and quench of 2 cells with the learned potential PET-MAD, 64 runs (174 atoms): 2,205 to 5,605 s each on 4 vCPUs (AMD EPYC, Intel Xeon).", "r²SCAN relaxation, 128 runs (174 atoms): 479 to 16,549 s each on 16 vCPUs (AMD EPYC, Intel Xeon).", "HSE06 single point, 4 runs (174 atoms): 662 to 1,140 s each on 16 vCPUs (AMD EPYC, Intel Xeon)."]}